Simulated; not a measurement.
{"formula": "K3AgMg2Cl9", "space_group": "C2/m", "property": "band gap", "method": {"name": "HSE06, without phonons or spin–orbit coupling", "program": "dft", "known_error": "We have no test on such magnets, and in our tests on 44 magnetic insulators of 3d metals HSE06 missed the measured gap by 0.7 eV on average."}, "notes": ["Whether the gap is direct is judged in the zone of the magnetic cell, which is 4 times as large as the crystal's primitive cell and folds its bands.", "The remaining notes are on the crystal's structure and ground state.", "r²SCAN+rVV10 can choose the wrong magnetic order, or give one to a crystal that really has none."], "caution": "The crystal's structure or ground state is in some doubt; see the notes after the results.", "values": {"band_gap_eV": 0.96, "gap_type": "direct", "least_direct_gap_eV": 0.96, "sizes_of_the_largest_moments_within_atomic_spheres_μB": {"Ag": 0.43, "Cl": 0.13}}, "structure": {"cell": {"a": 12.199, "b": 7.038, "c": 8.643, "beta": 92.31}, "sites": [["K", "2a", 0, 0, 0], ["K", "4i", 0.3405, 0, 0.3268], ["Ag", "2c", 0, 0, 0.5], ["Mg", "4i", 0.3297, 0, 0.8334], ["Cl", "2b", 0, 0.5, 0], ["Cl", "4e", 0.25, 0.25, 0], ["Cl", "4i", 0.1362, 0, 0.7076], ["Cl", "8j", 0.113, 0.2578, 0.3478]], "relaxed_in": "r²SCAN+rVV10", "starting_structure": "a calculated one from the Alexandria database"}, "ground_state": {"method": "r²SCAN+rVV10", "program": "dft", "energy_above_hull_meV_per_atom": 59, "band_gap_eV": 0.15, "magnetic_order": "antiferromagnetic"}, "notes_on_the_results": {"notes": ["The remaining notes are on the crystal's structure and ground state.", "The crystal's relaxation began in space group P-3m1 with 15 atoms in the primitive cell, and didn't keep that symmetry.", "Against the structure on which the magnetic orders were first compared, the lowest one's relaxation strains the crystal by up to 2.2% and shifts atoms by up to 0.55 Å."]}, "run_times": {"this_property": ["HSE06 single point with band energies, 4 runs (60 atoms, 4 k-points, spin-polarised): from 60 s (bands at 2 k-points) to 5.1 min (bands at 10 k-points) on 32 vCPUs, summing to 12 min.", "PBEsol+U single point, 2 runs (60 atoms, 4 k-points, spin-polarised): 7 to 16 s each on 16 vCPUs.", "PBEsol+U search for the lowest filling of the orbitals (60 atoms, 4 k-points, spin-polarised, light settings): 53 s on 16 vCPUs (Intel Xeon).", "Together these used 6.6 vCPU-hours."]}}